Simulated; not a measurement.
{"formula": "ZnNiGeO4", "space_group": "Cmcm", "property": "Bader charges", "method": {"name": "r²SCAN+U (U = 2.4 eV on Ni), with Bader's analysis of the density", "program": "our DFT code", "known_error": "In our tests on over 100 crystals, our DFT code's and VASP's mean charges of an element differed by 0.01 e in the median, and by about 0.3 e at most, in perchlorates, where our DFT code's match a calculation with all the electrons."}, "notes": ["A Bader charge is not an oxidation state: in a salt it's usually smaller, and in an alloy it also counts how the atoms share the space.", "Our own script averages the atoms' charges, and gives any maximum of the density on a bond between two like atoms of a non-metal or metalloid to those atoms.", "The remaining notes are on the crystal's structure and ground state.", "In our tests on oxides of divalent Mn or Ni, the gap in r²SCAN with a U was mostly too narrow, by up to 1.8 eV.", "r²SCAN+U can choose the wrong magnetic order, or give one to a crystal that really has none."], "caution": "The crystal's structure or ground state is in some doubt; see the notes after the results.", "values": {"mean_charges_e": {"Zn": 1.31, "Ni": 1.39, "Ge": 2.41, "O": -1.28}, "mean_basin_volumes_Å3": {"Zn": 10.1, "Ni": 8.9, "Ge": 7.7, "O": 12.2}}, "structure": {"cell": {"a": 5.601, "b": 8.773, "c": 6.152}, "sites": [["Zn", "4c", 0, 0.3368, 0.25], ["Ni", "4a", 0, 0, 0], ["Ge", "4c", 0, 0.6519, 0.25], ["O", "8f", 0, 0.2321, 0.5209], ["O", "8g", 0.2392, 0.5157, 0.25]], "relaxed_in": "r²SCAN+U (U = 2.4 eV on Ni)", "starting_structure": "a calculated one from the Alexandria database"}, "ground_state": {"method": "r²SCAN+U", "program": "our DFT code", "energy_above_hull_meV_per_atom": 89, "magnetic_order": "antiferromagnetic"}, "notes_on_the_results": {"notes": ["The remaining notes are on the crystal's structure and ground state.", "The crystal lies 89 meV per atom above another structure of this formula, one from OQMD in space group P4_122."]}, "run_times": {"this_property": ["Our DFT code, r²SCAN+U single point with Bader charges (28 atoms, 144 k-points, spin-polarised): 73 s on 16 vCPUs (Intel Xeon)."]}}